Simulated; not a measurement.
{"formula": "HfZr2IrAu2In3", "space_group": "Amm2", "property": "plasma frequency and Fermi velocity", "method": {"name": "r²SCAN", "program": "The DFT code and BoltzTraP2 26.3.1", "known_error": "In our tests on 28 metals, its plasma frequencies missed the measured ones by 13% in the median and were mostly too high, most of all in the magnets Fe and FeSn, at 1.7 and 2.6 times the measured."}, "notes": ["BoltzTraP2 interpolated the bands from 501 irreducible k-points. The sums over the Fermi surface are at 300 K, without spin–orbit coupling. The plasma frequency is Drude's, unscreened. All electrons are taken to have one mean free path λ, which isn't calculated. Correlations that make electrons heavier are left out."], "values": {"plasma_frequency_eV": 2.46, "rms_fermi_velocity_1e5_m_per_s": 3.19, "resistivity_times_mean_free_path_1e-16_ohm_m2": 27.6, "lowest_plasma_frequency_eV": 1.5, "highest_plasma_frequency_eV": 3.67, "resistivity_times_mean_free_path_along_best_axis_1e-16_ohm_m2": 12.1, "resistivity_times_mean_free_path_along_worst_axis_1e-16_ohm_m2": 79.0}, "structure": {"cell": {"a": 4.087, "b": 12.351, "c": 7.178}, "sites": [["Hf", "2a", 0, 0, 0], ["Zr", "4d", 0, 0.1991, 0.4067], ["Ir", "2a", 0, 0, 0.6109], ["Au", "4e", 0.5, 0.1639, 0.104], ["In", "2b", 0.5, 0, 0.3541], ["In", "4e", 0.5, 0.1289, 0.7312]], "relaxed_in": "r²SCAN", "starting_structure": "a calculated one from the Open Quantum Materials Database"}, "ground_state": {"method": "r²SCAN", "program": "dft", "energy_above_hull_meV_per_atom": 84, "magnetic_order": "none"}, "notes_on_the_results": {"notes": ["The plasma frequency is 3.67 eV along a, 1.56 along c and 1.50 along b, with a root mean square of 2.46. On their own k-mesh, these sums have 0.46 states per eV and atom at the Fermi level.", "The resistivity times λ is 12.1 × 10⁻¹⁶ Ω m² along a, 74.1 along c and 79.0 along b, with a harmonic mean of 27.6."]}, "run_times": {"this_property": ["r²SCAN single point with band energies (9 atoms, 240 k-points, bands at 81 k-points): 27 s on 4 vCPUs (AMD EPYC).", "r²SCAN single point with band energies, 4 runs (9 atoms, 240 k-points): from 17 s (bands at 198 k-points) to 32 s (bands at 320 k-points) on 16 vCPUs (AMD EPYC), summing to 1.8 min.", "BoltzTraP2, band interpolation and Boltzmann transport, 3 runs (9 atoms, 7 bands): from 3 s (81 irreducible k-points) to 6 s (501 irreducible k-points) on 4 vCPUs (AMD EPYC), summing to 13 s.", "Together these used 31 vCPU-minutes."]}}